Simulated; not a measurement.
{"formula": "VRhAl2", "space_group": "P4/mmm", "property": "optical response and colour of a metal", "method": {"name": "r²SCAN", "program": "dft", "known_error": "In our tests on 21 metals, its reflectance near 633 nm missed the measured one by 4 percentage points in the median, but by 19 to 28 in copper, TiN and AuAl₂, and in an earlier test by 38 in VN."}, "notes": ["The spectrum is that of independent particles, without local fields or spin–orbit coupling. The free electrons' damping isn't calculated, but taken as 0.1 eV. The transitions between bands are smeared by 0.1 eV, and their lifetimes, which would smooth peaks and dips, are left out.", "A reflectance is a flat surface's at normal incidence, and the colour is that of its mirror reflection in daylight. They and ε are means over polarisations. The film is free-standing and has that mean ε, and the sunlight is AM1.5G. The sphere is far smaller than the wavelength, and a value for a range is a mean over photon energy.", "These are the figures of the magnetic order that is given, and can change much with that order. The plasma energy and colour can be far off if the moments are false.", "The lowest plasmon is taken as the first energy at which ε₁ rises through zero with an ε₂ under 2, or under 5 if that zero is sharp. The strongest peak of energy loss can lie far higher. Over 8 eV ε₁ often grazes zero, so the plasmon can be many eV wide, and another zero could have counted. Its energy hasn't been tested against measurement."], "caution": "The crystal's structure or ground state is in some doubt; see the notes after the results.", "values": {"unscreened_plasma_energy_of_free_electrons_eV": 2.64, "least_unscreened_plasma_energy_over_polarisations_eV": 2.55, "polarisation_of_plasmon_and_onset": "none, as they are those of the mean ε", "lowest_plasmon_eV": 19.29, "interband_onset_eV": null, "reflectance_percent": {"450 nm": 52, "550 nm": 52, "633 nm": 58, "650 nm": 59}, "permittivity_at_633_nm": {"ε1": -0.41, "ε2": 25}, "interband_ε2": {"0.5 eV": 23, "0.75 eV": 20, "1 eV": 22, "1.25 eV": 20, "1.5 eV": 30, "2 eV": 24, "3 eV": 13, "5 eV": 6.3}, "plasmonic_quality_−ε1/ε2_at_633_nm": 0.02, "colour_CIELAB": {"L*": 78, "a*": 3, "b*": 2, "C*": 4}, "sunlight_absorbed_by_an_opaque_piece_percent": 47, "daylight_through_a_10_nm_film_percent": 22, "width_of_hyperbolic_range_eV": 0.0, "absorption_of_a_small_sphere_in_water_um2_per_um3": {"400 to 700 nm": 14, "700 to 1350 nm": 3.2}, "mean_interband_ε2_from_800_to_2500_nm": 22}, "structure": {"cell": {"a": 2.946, "c": 6.467}, "sites": [["V", "1a", 0, 0, 0], ["Rh", "1b", 0, 0, 0.5], ["Al", "2h", 0.5, 0.5, 0.2698]], "relaxed_in": "r²SCAN", "starting_structure": "a calculated one from the Alexandria database"}, "ground_state": {"method": "r²SCAN", "program": "dft", "energy_above_hull_meV_per_atom": 70, "magnetic_order": "antiferromagnetic"}, "notes_on_the_results": {"notes": ["The free electrons' plasma energy is 2.64 eV (2.7 across c and 2.5 along c). The mean ε₁ first rises through zero at 0.49 eV, but with an ε₂ of 29 that is too damped to count as a plasmon. The lowest zero that is sharp, or has little loss, is the plasmon at 19.29 eV.", "Up to 8 eV, the mean ε₂ of the transitions between bands has a local peak of 37 at 1.7 eV. It is already over 1 at 0.3 eV, the lowest energy that is looked at, so no onset is given. A clear window, in which it stays under 1 just above the plasmon, is looked for only where the plasmon lies under 5 eV.", "At 633 nm, by axis, ε is 1.8 + 25i across c and −4.8 + 25i along c. Depending on the polarisation, it reflects 56% across c and 61% along c, a contrast of 5 points.", "The absorption of a small sphere of it in water has no strong, clear peak between 0.5 and 5 eV, but rises to 62 μm² per μm³ by 5 eV. The sphere's plasmon needs ε₁ near −3.5 and a small ε₂.", "From 4.09 eV to 5.35 eV, ε₁ is negative for one polarisation and positive for another, and that is the widest of several such stretches. But to count as hyperbolic it has to be larger in size than ε₂ in both, and no such range is 0.05 eV wide. Within that stretch it comes nearest at 5.04 eV, where ε is 2.9 + 7.2i across c and −2.1 + 4.8i along c.", "The remaining notes are on the crystal's structure and ground state.", "Only some starts reach its moments, and DFT often gives such a metal moments that the real one lacks, so this one's may not be real."]}, "run_times": {"this_property": ["r²SCAN single point with independent-particle optics (8 atoms, 800 k-points, 56 empty bands, k·p interpolation between the k-points, spin-polarised): 33 min on 4 vCPUs (AMD EPYC)."]}}